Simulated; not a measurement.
{"formula": "CsAcHgS3", "space_group": "P2_1/m", "property": "orbital make-up of the electronic states", "method": {"name": "r²SCAN+rVV10, with Löwdin's projections of the states", "program": "our DFT code", "known_error": "In our tests on 61 crystals, our DFT code and VASP agreed within 0.05 eV on a centre and 1 point on a share nine times in ten, but another choice of orbitals often changes a share by 10 to 60% of itself, and typically moves a centre by 0.1 eV, or by 0.3 for an early metal's d and 0.7 for a metal's p."}, "notes": ["Our DFT code projects the states on free atoms' orbitals, made orthogonal by Löwdin's method, and our own script averages over energy, so counts and shares are approximate.", "A shell's centre is the mean energy of the middle 80% of its filled states, over all its element's atoms, and its marks are the means around their 10% and 90% points. Its count includes its share of the bonds, so a formally empty shell has one too.", "Energies are from the valence-band top, and states are counted down to −12 eV, or −17 for Cs 5p, Hg 5d, Ac 6d and S 3p. A shell may have gaps between its marks, so its centre is a mean and needn't be a level. Weight in a distant band can pull a mark far out, and the centre too.", "The shares of the highest filled and the lowest empty state are means over any states that are degenerate with them. Those within 0.3 eV can differ, since a flatter band nearby can outweigh that state.", "The empty d shell of Cs isn't projected on, so the other atoms' shares take in part of that weight.", "The d shell of Ac is wide enough to take in part of the neighbours' states, so its weight in the filled states can be too high.", "The f shell of Ac is empty in the free atom, so its count is mixed in from other states, and its weight in the filled states depends much on the projection.", "These states are calculated without spin–orbit coupling, which would split Cs 5p and Hg 5d.", "The remaining notes are on the crystal's structure and ground state.", "The gap in r²SCAN+rVV10 is typically 20 to 30% too narrow, by our tests."], "caution": "Some of these results are doubtful; see the notes after them.", "values": {"filled_shells": {"Cs 5p": {"electrons_per_atom": 6.0, "centre_eV": -7.37, "lower_mark_eV": -7.5, "upper_mark_eV": -7.0}, "Hg 5d": {"electrons_per_atom": 9.9, "centre_eV": -6.19, "lower_mark_eV": -6.6, "upper_mark_eV": -5.0}, "Ac 6d": {"electrons_per_atom": 1.8, "centre_eV": null, "lower_mark_eV": null, "upper_mark_eV": -0.6}, "Ac 5f": {"electrons_per_atom": 0.5, "centre_eV": -1.95, "lower_mark_eV": -9.9, "upper_mark_eV": -0.2}, "S 3p": {"electrons_per_atom": 4.9, "centre_eV": -1.12, "lower_mark_eV": -3.8, "upper_mark_eV": -0.2}}, "shares_within_0.3_eV_of_the_valence_band_top_percent": {"S 3p": 88, "Ac 5f": 5, "Hg 5d": 3, "Ac 6d": 1, "the rest": 3}, "shares_within_0.3_eV_of_the_conduction_band_bottom_percent": {"S 3p": 33, "Ac 6d": 3, "Ac 5f": 2, "the rest": 62}, "shares_of_the_highest_filled_state_percent": {"S 3p": 87, "Ac 5f": 8, "Hg 5d": 4, "the rest": 2}, "shares_of_the_lowest_empty_state_percent": {"S 3p": 30, "Ac 6d": 5, "Ac 5f": 1, "the rest": 63}}, "structure": {"cell": {"a": 9.429, "b": 4.409, "c": 10.045, "beta": 104.6}, "sites": [["Cs", "2e", 0.2008, 0.25, 0.2393], ["Hg", "2e", 0.0848, 0.25, 0.6195], ["Ac", "2e", 0.6675, 0.25, 0.1479], ["S", "2e", 0.1185, 0.25, 0.8719], ["S", "2e", 0.5407, 0.25, 0.8491], ["S", "2e", 0.8095, 0.25, 0.4675]], "relaxed_in": "r²SCAN+rVV10", "starting_structure": "a calculated one from the Alexandria database"}, "ground_state": {"method": "r²SCAN+rVV10", "program": "our DFT code", "energy_above_hull_meV_per_atom": 73, "magnetic_order": "none"}, "notes_on_the_results": {"notes": ["Part of Ac 6d lies far down, among the s bands, which pull its lower mark down to −11.2 eV, and can pull its centre too, which comes out at −3.05 eV, so neither is given as a value.", "The highest energy at which Cs 5p holds most of the states is −7.10 eV, and the next band begins 0.40 eV above that.", "The rest of the states lies in shells that aren't named, such as most elements' outer s, or in no orbital, as between the atoms. At the conduction-band bottom it is so large that the named shells are a poor description. Most metals' empty p shells aren't projected on, so their neighbours' counts and shares take in part of that weight."]}, "run_times": {"this_property": ["Our DFT code, r²SCAN+rVV10 single point with density of states (12 atoms, 54 k-points, 468-point k-mesh for the density of states): 28 s on 16 vCPUs (AMD EPYC)."]}}